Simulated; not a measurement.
{"layers_of": "N(CH3)2", "formula": "C2H6N", "series": "Only the coverage changes.", "face": "hexagonal MoSi₂(10-11)", "about": "Part of a network of reactions for the thermal atomic layer deposition of MoSi2 on itself. The slab was cut from the crystal at rev-vdW-DF2's lattice (a = 4.612, c = 6.600 Å), and is 6.8 Å thick, with its lowest 45% of atoms held and Si outermost. In rev-vdW-DF2 it had the lowest surface energy, by only 0.7%, of 24 endings of 6 low-index faces that aren't polar, each in its smallest cell, at chemical potentials midway between those of the film's equilibria with its two neighbouring solids. In rev-vdW-DF2's tests of this slab with Cl, CO and an adatom, a finer k-mesh than the energies' moved an energy of adsorption by up to 0.02 eV (1.5%), a wider cell (where the site was the same) by 0.02 eV (1.3%), and more held layers by 0.03 eV (2.0%), where the percentages are of those energies' mean size. The solid MoSi2 of a cycle's reactions is the usual form, against which this one's static energy is +0.028 eV an atom in rev-vdW-DF2. The film is taken to be this form of the crystal, though it may grow in another, or be amorphous.", "method": "Plane-wave PAW DFT in our DFT code. rev-vdW-DF2 made the structures and vibrations, from starts that learned potentials proposed, and r²SCAN+rVV10, optB88-vdW and RPBE are single points on those structures. optB88-vdW is close kin to rev-vdW-DF2, so their agreement shows little. RPBE has no dispersion, so it binds large fragments too weakly, to the slab and to each other. A star marks what is adsorbed. Energies are electronic, with no zero-point energy unless they say so. PET-MAD ran with D3 dispersion. The slab is Mo18Si42, with its lowest 27 atoms held, in a cell of 1.07 nm² by 25 Å, with a dipole correction. Its k-mesh is 2×2 shifted for structures and 3×3 for energies, which are extrapolated from a Gaussian smearing of 0.2 eV. Each energy had a search for lower electronic states. rev-vdW-DF2's also tested for a magnet, and the other methods have spin only where it found one. Each layer is the lowest that was found with every copy whole and touching the slab, and with no atom of the slab over about 1.8 Å from its site. It has to repeat with the cell, so an order that doesn't fit is missed. Copies may not come within bonding distance, of about 1.25 single bonds, except by metal, Si or B atoms, or as bare P. Nothing here tests a layer against breaking up, or against a compound of the film.", "known_errors": ["Against 9 binding energies of H, O and small molecules on Ru, Rh and Ir, derived from measurements, the mean absolute error was 0.33 eV (29% of the mean size) in rev-vdW-DF2, 0.49 (43%) in r²SCAN+rVV10, 0.33 (29%) in optB88-vdW and 0.29 (25%) in RPBE. In rev-vdW-DF2, all of them were too strong. RPBE's error is mostly that of NH₃ and two alkanes, which it binds too weakly or not at all. In rev-vdW-DF2, 7 differences between them of over 0.2 eV (0.61 on average) were 25% off, and 100% had the right sign. So rev-vdW-DF2 missed our pass mark (0.2 eV and 25%, with differences under 50% off and 85% right in sign). Trends between faces are barely tested. No measured case had a halogen, a precursor or a large ligand, or was on Mo or a compound.", "Against the 7 densest layers seen in vacuum on Ru and Rh, the mean absolute error was 0.10 of a layer (17% of the mean size) in rev-vdW-DF2, 0.14 (23%) in r²SCAN+rVV10, 0.10 (17%) in optB88-vdW and 0.08 (14%) in RPBE. Ours end where one more molecule binds by under 30 kT, partly at assumed temperatures, and Cl's and Br's were 56% and 31% too dense in rev-vdW-DF2, though slow sticking may limit the measured ones. Against 2 measured falls of binding with coverage on Ru, the mean absolute error was 0.18 eV (41% of the mean size) in rev-vdW-DF2, 0.15 (34%) in r²SCAN+rVV10, 0.18 (40%) in optB88-vdW and 0.07 (16%) in RPBE. So rev-vdW-DF2 met our pass mark (20% in the layers, and 0.2 eV and 50% in the falls). No measured case was of a large ligand, or on Mo or a compound.", "For 42 random fragments and faces, a search twice as long from another seed differed by 0.010 eV a copy on average over 216 counts (4% of their mean change with coverage), and 0.24 at worst, where no atom of the slab had moved by over 0.8 Å. Where one had, it was 0.037 eV a copy on average over 69 counts (11% of their mean change with coverage), and 0.23 at worst.", "In 54 random cases with no spin in the narrower cells, VASP's r²SCAN+rVV10 gave the changes in a copy's mean energy with coverage within 0.011 eV of this program's on average (2.4% of their mean size), and 0.05 eV at worst."], "search": "At each count the learned potential PET-MAD began 48 to 96 relaxations, of ordered and random arrangements and of changes to the lowest. Another learned potential also ranked the lowest, with short anneals. DFT relaxed up to 4 of each count, and a lower one may exist.", "reaction": "2 CH4(g) + NH3(g) → N(CH3)2* + 2.5 H2(g)", "how_to_read": "A further copy's energy is the mean for those added since the row before. Structures have z from the clean slab's highest atom, and leave out H. Distances between copies leave out H.", "clean_face_in_rev-vdW-DF2": {"sides_Å": [[10.36, 0.0], [-1.12, 10.3]], "repeats_of_its_smallest_cell": 3, "work_function_eV": 5.07, "highest_atoms_Å": "Si 7.35 4.27 -2.24; Si 4.27 0.84 -2.24; Si 0.07 7.71 -2.24; Mo 5.42 5.99 -2.35; Mo 2.34 2.56 -2.35; Mo 8.50 9.43 -2.35; Mo 9.78 3.63 -1.65; Mo 6.70 0.19 -1.65; Mo 2.50 7.06 -1.65; Mo 5.26 3.06 -1.21; Mo 1.06 9.92 -1.21; Mo 8.34 6.49 -1.21; Si 0.32 1.28 -1.00; Si 6.47 8.15 -1.00; Si 3.40 4.71 -1.00; Si 7.66 2.41 -0.60; Si 3.46 9.27 -0.60; Si 0.38 5.84 -0.60; Si 1.50 3.45 0.00; Si 8.78 0.02 0.00; Si 4.57 6.89 0.00; Si 6.31 5.17 0.00; Si 3.23 1.74 0.00; Si 9.38 8.61 0.00"}, "layers": [{"copies": 1, "per_nm²": 0.9, "each_further_copy_eV": {"rev-vdW-DF2": 0.8, "r²SCAN+rVV10": 0.92, "optB88-vdW": 0.79, "RPBE": 1.94, "range": "1.15 eV, 103% of their mean size (0.13 eV without RPBE)", "signs": "agree"}, "in_rev-vdW-DF2": {"copies_by_their_bonds": {"N to 2 Si": 1}, "bonds_to_the_slab_Å": {"N–Si": "1.88 to 2.05"}, "mean_bader_charge_e": -0.76, "work_function_eV": 4.14, "largest_move_of_a_slab_atom_Å": 0.2, "structure_Å": "C -1.24 10.41 2.26; N -2.03 9.54 1.34; C -2.92 8.68 2.16"}}, {"copies": 2, "per_nm²": 1.9, "each_further_copy_eV": {"rev-vdW-DF2": 1.01, "r²SCAN+rVV10": 1.12, "optB88-vdW": 0.95, "RPBE": 2.33, "range": "1.38 eV, 102% of their mean size (0.17 eV without RPBE)", "signs": "agree"}, "mean_of_all_copies_eV": {"rev-vdW-DF2": 0.9, "r²SCAN+rVV10": 1.02, "optB88-vdW": 0.87, "RPBE": 2.14}, "in_rev-vdW-DF2": {"copies_by_their_bonds": {"N to 2 Si": 1, "N to 1 Mo and 1 Si": 1}, "bonds_to_the_slab_Å": {"N–Mo": "2.43", "N–Si": "1.87 to 2.07"}, "to_the_nearest_other_copy_Å": "4.56", "mean_bader_charge_e": -0.75, "work_function_eV": 3.65, "largest_move_of_a_slab_atom_Å": 0.47, "structure_Å": "C 5.97 6.95 2.29; N 5.21 6.07 1.36; C 4.34 5.18 2.15; C 0.91 8.15 1.70; N 0.11 9.16 0.96; C -0.16 10.22 1.97"}}, {"copies": 3, "per_nm²": 2.8, "each_further_copy_eV": {"rev-vdW-DF2": 1.18, "r²SCAN+rVV10": 1.41, "optB88-vdW": 1.1, "RPBE": 2.48, "range": "1.38 eV, 89% of their mean size (0.31 eV without RPBE)", "signs": "agree"}, "mean_of_all_copies_eV": {"rev-vdW-DF2": 1.0, "r²SCAN+rVV10": 1.15, "optB88-vdW": 0.94, "RPBE": 2.25}, "in_rev-vdW-DF2": {"copies_by_their_bonds": {"N to 2 Si": 2, "N to 1 Mo and 1 Si": 1}, "bonds_to_the_slab_Å": {"N–Mo": "2.44", "N–Si": "1.87 to 2.07"}, "to_the_nearest_other_copy_Å": "3.42 to 4.57", "mean_bader_charge_e": -0.77, "work_function_eV": 3.25, "largest_move_of_a_slab_atom_Å": 0.49, "structure_Å": "C 1.69 5.89 2.08; N 0.77 5.11 1.24; C -0.44 4.79 2.04; C 9.03 10.35 2.29; N 8.28 9.48 1.36; C 7.39 8.60 2.15; C 5.07 1.30 1.72; N 4.31 2.31 0.96; C 4.03 3.40 1.92"}}, {"copies": 4, "per_nm²": 3.7, "mean_of_all_copies_eV": {"rev-vdW-DF2": 1.12, "r²SCAN+rVV10": 1.26, "optB88-vdW": 1.02, "RPBE": 2.37}, "in_rev-vdW-DF2": {"copies_by_their_bonds": {"N to 1 Mo and 1 Si": 2, "N to 1 Si": 2}, "bonds_to_the_slab_Å": {"N–Mo": "2.39 to 2.47", "N–Si": "1.75 to 1.89"}, "to_the_nearest_other_copy_Å": "3.11 to 3.40", "mean_bader_charge_e": -0.74, "work_function_eV": 3.25, "largest_move_of_a_slab_atom_Å": 0.9, "structure_Å": "C 4.97 1.33 1.70; N 4.27 2.37 0.92; C 4.09 3.49 1.85; C 5.76 7.25 2.44; N 4.61 6.77 1.69; C 3.50 6.46 2.58; C 10.09 10.12 2.03; N 10.42 9.14 0.97; C 11.25 8.14 1.66; C 11.16 2.99 3.29; N 10.55 3.57 2.10; C 9.38 4.36 2.42"}}, {"copies": 5, "per_nm²": 4.7, "mean_of_all_copies_eV": {"rev-vdW-DF2": 1.23, "r²SCAN+rVV10": 1.38, "optB88-vdW": 1.12, "RPBE": 2.49}, "in_rev-vdW-DF2": {"copies_by_their_bonds": {"N to 1 Si": 4, "N to 1 Mo and 1 Si": 1}, "bonds_to_the_slab_Å": {"N–Mo": "2.37", "N–Si": "1.74 to 1.89"}, "to_the_nearest_other_copy_Å": "3.15 to 3.30", "mean_bader_charge_e": -0.74, "work_function_eV": 3.24, "largest_move_of_a_slab_atom_Å": 0.85, "structure_Å": "C 8.35 -0.49 3.26; N 7.69 0.10 2.12; C 6.61 0.99 2.51; C 2.22 2.99 2.64; N 1.18 3.25 1.66; C -0.12 3.37 2.29; C 7.78 5.82 2.60; N 6.85 4.97 1.86; C 5.93 4.28 2.73; C -0.14 10.32 1.80; N 0.04 9.19 0.87; C 0.78 8.19 1.65; C 2.99 6.10 2.46; N 4.05 6.82 1.79; C 4.76 7.69 2.71"}}, {"copies": 6, "per_nm²": 5.6, "mean_of_all_copies_eV": {"rev-vdW-DF2": 1.43, "r²SCAN+rVV10": 1.58, "optB88-vdW": 1.31, "RPBE": 2.81}, "in_rev-vdW-DF2": {"copies_by_their_bonds": {"N to 1 Si": 4, "N to 1 Mo and 1 Si": 2}, "bonds_to_the_slab_Å": {"N–Mo": "2.38 to 2.43", "N–Si": "1.75 to 1.88"}, "to_the_nearest_other_copy_Å": "2.99 to 3.15", "mean_bader_charge_e": -0.74, "work_function_eV": 3.04, "largest_move_of_a_slab_atom_Å": 0.86, "structure_Å": "C 8.49 -0.57 3.23; N 8.22 0.32 2.11; C 8.14 1.67 2.61; C 4.85 1.34 1.69; N 4.22 2.36 0.85; C 3.93 3.56 1.67; C 1.21 3.00 3.26; N 0.57 3.64 2.13; C -0.31 4.71 2.57; C 7.38 6.38 2.53; N 6.94 5.11 1.99; C 6.48 4.30 3.10; C -0.12 10.16 1.93; N 0.08 9.12 0.90; C 0.85 8.10 1.60; C 3.05 6.25 2.62; N 4.00 7.04 1.86; C 4.47 8.17 2.64"}}, {"copies": 7, "per_nm²": 6.6, "mean_of_all_copies_eV": {"rev-vdW-DF2": 1.83, "r²SCAN+rVV10": 2.0, "optB88-vdW": 1.72, "RPBE": 3.33}, "in_rev-vdW-DF2": {"copies_by_their_bonds": {"N to 1 Si": 4, "N to 2 Si": 2, "N to 1 Mo and 1 Si": 1}, "bonds_to_the_slab_Å": {"N–Mo": "2.40", "N–Si": "1.76 to 2.09"}, "to_the_nearest_other_copy_Å": "2.77 to 2.99", "mean_bader_charge_e": -0.77, "work_function_eV": 3.21, "largest_move_of_a_slab_atom_Å": 1.1, "structure_Å": "C 7.87 5.06 2.97; N 6.90 4.33 2.18; C 5.99 3.68 3.11; C 9.33 7.58 3.68; N 8.51 8.19 2.64; C 7.58 9.06 3.33; C 0.69 4.54 2.40; N 1.49 3.61 1.64; C 2.25 2.78 2.55; C 3.32 8.39 2.98; N 3.40 9.42 1.95; C 3.35 10.66 2.71; C 0.17 10.13 1.77; N 0.12 9.00 0.83; C 0.87 7.88 1.45; C 5.73 7.02 2.14; N 5.02 6.11 1.21; C 3.91 5.36 1.82; C 9.20 2.07 2.01; N 8.25 1.45 1.09; C 7.01 1.14 1.82"}}, {"copies": 8, "per_nm²": 7.5, "mean_of_all_copies_eV": {"rev-vdW-DF2": 2.45, "r²SCAN+rVV10": 2.65, "optB88-vdW": 2.32, "RPBE": 4.03}, "in_rev-vdW-DF2": {"copies_by_their_bonds": {"N to 1 Si": 5, "N to 2 Si": 2, "N to 1 Mo and 1 Si": 1}, "bonds_to_the_slab_Å": {"N–Mo": "2.26", "N–Si": "1.76 to 2.04"}, "to_the_nearest_other_copy_Å": "2.72 to 2.98", "mean_bader_charge_e": -0.78, "work_function_eV": 3.01, "largest_move_of_a_slab_atom_Å": 1.6, "structure_Å": "C 0.71 8.45 3.28; N -0.58 8.02 2.80; C -1.39 7.92 4.02; C 3.72 6.31 3.45; N 3.91 7.44 2.55; C 4.08 8.63 3.38; C 3.69 0.05 1.48; N 2.74 0.81 0.67; C 1.51 0.86 1.46; C 7.08 6.10 2.83; N 6.54 5.09 1.97; C 5.90 4.11 2.81; C 3.94 2.25 3.55; N 3.22 2.83 2.42; C 1.99 3.31 2.99; C 1.19 5.96 1.82; N -0.03 5.18 1.89; C -0.44 4.84 3.24; C 8.30 10.37 2.63; N 7.92 9.53 1.46; C 6.68 8.79 1.78; C 8.66 2.72 1.91; N 7.96 1.78 1.05; C 6.71 1.36 1.67"}}], "denser_layers": "The search stopped once further copies bound over 3.5 eV more weakly than a lone one on PET-MAD. ", "lower_structures": ["In rev-vdW-DF2, with 8 in the cell, a start in which one of the slab's atoms left its site ended 3.55 eV a cell lower, so that layer is at best metastable."], "whether_the_methods_agree_on_further_copies": {"margin_eV": 0.05, "on_each_member's_sign": {"agree": 3, "disagree": 0}, "on_each_pair's_order": {"agree": 3, "disagree": 0}}, "doubts": ["Some of these results are doubtful; see the notes after them."], "notes_on_the_results": {"doubts": ["With 4, 5, 6, 7, 8 in the cell, atoms of the slab move by up to 1.6 Å, which the listed structures don't show. So those energies include a lifting of atoms or a rebuilding of the face, which wasn't searched for itself. They can lie several eV a cell above the lowest, so no further copy's energy is listed between such a row and the next."]}, "run_times": ["a search for a fragment's layers with the learned potential PET-MAD (132 atoms): 2,358 s on 16 vCPUs (AMD EPYC).", "anneals by molecular dynamics, and relaxations with a learned potential, and not DFT, 8 runs (69 to 132 atoms): 97 to 130 s each on one shared H100.", "relaxations with a learned potential, and not DFT, 8 runs (69 to 132 atoms): 1 to 3 s each on one shared H100.", "rev-vdW-DF2 relaxation of a slab in our DFT code, 34 runs (60 to 132 atoms): 35 to 688 s each on 16 vCPUs (AMD EPYC, Intel Xeon).", "rev-vdW-DF2 single point on a slab in our DFT code, with a search for lower electronic states, 10 runs (60 to 132 atoms): 21 to 778 s each on 16 vCPUs (AMD EPYC, Intel Xeon).", "r²SCAN+rVV10 single point on a slab in our DFT code, with a search for lower electronic states, 9 runs (60 to 132 atoms): 75 to 295 s each on 16 vCPUs (AMD EPYC, Intel Xeon).", "optB88-vdW single point on a slab in our DFT code, with a search for lower electronic states, 9 runs (60 to 132 atoms): 33 to 107 s each on 16 vCPUs (AMD EPYC, Intel Xeon).", "RPBE single point on a slab in our DFT code, with a search for lower electronic states, 9 runs (60 to 132 atoms): 18 to 71 s each on 16 vCPUs (AMD EPYC, Intel Xeon)."]}